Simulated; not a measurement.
{"formula": "SrYAgSe3", "space_group": "C2/m", "property": "effective masses", "method": {"name": "r²SCAN+rVV10 without spin–orbit coupling or phonons, as the bare bands' conductivity masses, averaged over each edge's carriers at 300 K", "program": "The DFT code and BoltzTraP2 26.3.1", "known_error": "In our tests against HSE06 with spin–orbit coupling, r²SCAN's mean masses were 8% off for the electrons of 12 semiconductors and 13% off for the holes of nine, which were mostly too light."}, "notes": ["A carrier's mass is the harmonic mean over directions.", "The distance to the next band is the least at one k-point, among the states within 0.1 eV of the edge.", "Coordinates of k are in the reciprocal axes of the conventional cell.", "The remaining notes are on the crystal's structure and ground state.", "r²SCAN+rVV10 puts Cu's and Ag's filled d levels too high, so such a compound's gap is typically 0.6 to 1.1 eV too narrow, and can close."], "caution": "The crystal's structure or ground state is in some doubt; see the notes after the results.", "structure": {"cell": {"a": 18.014, "b": 4.109, "c": 8.591, "beta": 103.2}, "sites": [["Ag", "4i", 0.0277, 0, 0.7119], ["Sr", "4i", 0.3684, 0, 0.9287], ["Y", "4i", 0.335, 0, 0.4121], ["Se", "2a", 0, 0, 0], ["Se", "2d", 0, 0.5, 0.5], ["Se", "4i", 0.1714, 0, 0.3595], ["Se", "4i", 0.1824, 0, 0.8259]], "relaxed_in": "r²SCAN+rVV10", "starting_structure": "a calculated one from the Open Quantum Materials Database"}, "values": {"electron_mass_mₑ": 0.42, "electron_masses_by_direction_mₑ": {"along b": 0.32, "along c": 0.33, "normal to the bc plane": 1.0}, "electron_density_of_states_mass_mₑ": 0.46, "effective_density_of_conduction_states_at_300_K_per_cm3": 7.9e+18, "conduction_bottom_at": "zone-boundary point k = (1, 0, 0)", "distance_to_the_next_conduction_band_eV": 0.62, "hole_mass_mₑ": 0.54, "hole_masses_by_direction_mₑ": {"along b": 0.24, "at 2° from c": 0.74, "at 2° from the normal to the bc plane": 9.9}, "hole_density_of_states_mass_mₑ": 0.95, "effective_density_of_valence_states_at_300_K_per_cm3": 2.3e+19, "valence_top_at": "Γ", "distance_to_the_next_valence_band_eV": 0.46}, "ground_state": {"method": "r²SCAN+rVV10", "program": "dft", "energy_above_hull_meV_per_atom": 11, "magnetic_order": "none"}, "notes_on_the_results": {"notes": ["The remaining notes are on the crystal's structure and ground state.", "The crystal lies 11 meV per atom above another structure of this formula, one from Alexandria in space group P2_1/m."]}, "run_times": {"this_property": ["r²SCAN+rVV10 single point with band energies, 6 runs (12 atoms, 36 k-points): from 9 s (bands at 50 k-points) to 23 s (bands at 320 k-points) on 16 vCPUs (AMD EPYC), summing to 1.8 min.", "BoltzTraP2, band interpolation and Boltzmann transport (12 atoms, 3 bands, 663 irreducible k-points): 16 s on 4 vCPUs (AMD EPYC).", "Together these used 30 vCPU-minutes."]}}